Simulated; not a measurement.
{"formula": "Y3CoRu2", "space_group": "P4/mmm", "property": "orbital make-up of the electronic states", "method": {"name": "r²SCAN, with Löwdin's projections of the states", "program": "our DFT code", "known_error": "In our tests on 61 crystals, our DFT code and VASP agreed within 0.05 eV on a centre and 1 point on a share nine times in ten, but another choice of orbitals often changes a share by 10 to 60% of itself, and typically moves a centre by 0.1 eV, or by 0.3 for an early metal's d and 0.7 for a metal's p."}, "notes": ["Our DFT code projects the states on free atoms' orbitals, made orthogonal by Löwdin's method, and our own script averages over energy, so counts and shares are approximate.", "A shell's centre is the mean energy of the middle 80% of its filled states, over all its element's atoms, and its marks are the means around their 10% and 90% points. Its count includes its share of the bonds, so a formally empty shell has one too.", "Energies are from the Fermi level, and states are counted down to −12 eV, or −17 for Y 4d. A shell may have gaps between its marks, so its centre is a mean and needn't be a level. Weight in a distant band can pull a mark far out, and the centre too.", "Densities of states are of both spins, and are converged to about 5%, except beside narrow peaks and in dips. Those at the Fermi level are averaged over about 0.1 eV, so beside a steep edge they take in its tail.", "The rest of the states lies in shells that aren't named, such as most elements' outer s, or in no orbital, as between the atoms. Most metals' empty p shells aren't projected on, so their neighbours' counts and shares take in part of that weight.", "The d shell of Y is wide enough to take in part of the neighbours' states, so its weight in the filled states and at the Fermi level can be too high.", "The remaining notes are on the crystal's structure and ground state.", "r²SCAN puts the magnetic metals Cr, Fe and Co too low in energy beside many of their compounds, so one that has been made can seem unstable, most of all where that element is among its competing phases.", "r²SCAN can give a metal moments that are too large, or that the real one lacks, and can choose the wrong order."], "values": {"filled_shells": {"Y 4d": {"electrons_per_atom": 2.1, "centre_eV": -1.71, "lower_mark_eV": -3.0, "upper_mark_eV": -0.5}, "Co 3d": {"electrons_per_atom": 7.8, "centre_eV": -1.45, "lower_mark_eV": -2.6, "upper_mark_eV": -0.5}, "Ru 4d": {"electrons_per_atom": 7.5, "centre_eV": -1.42, "lower_mark_eV": -2.6, "upper_mark_eV": -0.5}}, "states_at_the_fermi_level_per_eV_per_atom": 0.47, "mean_states_per_eV_per_atom_in_ranges_from_the_fermi_level": {"−1.5 to 0 eV": 1.83, "−0.3 to 0 eV": 0.66, "0 to 0.3 eV": 0.42, "0 to 1.5 eV": 0.4}, "shares_at_the_fermi_level_percent": {"Y 4d": 35, "Ru 4d": 31, "Co 3d": 10, "the rest": 24}, "states_at_the_fermi_level_per_eV_per_atom_of_its_element": {"Y 4d": 0.33, "Co 3d": 0.28, "Ru 4d": 0.45}}, "structure": {"cell": {"a": 3.396, "c": 10.154}, "sites": [["Y", "1a", 0, 0, 0], ["Y", "2g", 0, 0, 0.3332], ["Co", "1d", 0.5, 0.5, 0.5], ["Ru", "2h", 0.5, 0.5, 0.1693]], "relaxed_in": "r²SCAN", "starting_structure": "a calculated one from the Alexandria database"}, "ground_state": {"method": "r²SCAN", "program": "our DFT code", "energy_above_hull_meV_per_atom": 47, "magnetic_order": "antiferromagnetic"}, "notes_on_the_results": {"notes": ["Within 1.5 eV of the Fermi level the density of states, per eV and atom and averaged over about 0.1 eV, is highest (2.45) at −1.45 eV. It stays above half of that from −2.78 to −0.28 eV, which reaches beyond those 1.5 eV. Within 1.5 eV of the Fermi level it is lowest (0.27) at +0.60 eV."]}, "run_times": {"this_property": ["Our DFT code, r²SCAN single point with density of states (12 atoms, 363 k-points, 1,444-point k-mesh for the density of states, spin-polarised): 39 s on 16 vCPUs (AMD EPYC)."]}}